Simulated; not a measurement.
{"formula": "Cs2SrCrCl6", "space_group": "I4/mmm", "property": "relaxed structure and formation energy", "method": {"name": "r²SCAN+U+rVV10 (U = 1 eV on Cr)", "program": "dft", "known_error": "On oxides and halides with a U in our tests, it missed measured formation enthalpies by 0.03 eV per atom and volumes by 2% on average. Its competing phases and elements may have used any of our builds. Put on one zero, their energies agreed within 0.13 meV per atom in nine of ten, but about one magnetic run in fifty ended in another state."}, "notes": ["A learned potential took the relaxation's first steps, and DFT finished it. No distortion of lower symmetry was looked for, except any that an order of spins or orbitals brings, so the crystal may be unstable against one.", "The hull is built from a list of measured and predicted phases of these elements, in the same method. Most of those were relaxed by a learned potential and then loosely by DFT, which in a few left the potential's cell as it was.", "The energies of the metals with a U, and of O₂, F₂ and Cl₂, each have a shift that is fitted to measured formation enthalpies.", "A label such as Cl1 counts that element's sites, in the structure's order.", "The formation energy is relative to bcc Cs, fcc Sr (ferromagnetic in r²SCAN+rVV10, unlike the real metal; the moments lower that metal by about 8 meV per Sr atom), Cr's fitted energy and Cl₂'s fitted energy.", "Our list of phases has no other structure of this formula, so none was compared.", "Its gap is called direct or indirect in the zone of the magnetic cell, which is twice as large as the crystal's primitive cell and folds its bands.", "In our tests on five chlorides and bromides, the gap in r²SCAN with a U was up to 1.5 eV too narrow.", "r²SCAN+U+rVV10 can choose the wrong magnetic order, or give one to a crystal that really has none.", "With a U, an order of the d orbitals can distort a crystal far more than it really does."], "caution": "Some of these results are doubtful; see the notes after them.", "structure": {"cell": {"a": 7.395, "c": 11.06}, "sites": [["Cs", "4d", 0, 0.5, 0.25], ["Sr", "2a", 0, 0, 0], ["Cr", "2b", 0, 0, 0.5], ["Cl", "4e", 0, 0, 0.2532], ["Cl", "8h", 0.2697, 0.2697, 0]], "relaxed_in": "r²SCAN+U+rVV10 (U = 1 eV on Cr)", "before_relaxation": {"source": "a calculated one from the Alexandria database", "space_group": "Fm-3m", "cell": {"a": 10.786}, "sites": [["Cs", "8c", 0.25, 0.25, 0.25], ["Sr", "4a", 0, 0, 0], ["Cr", "4b", 0.5, 0.5, 0.5], ["Cl", "24e", 0.266, 0, 0]]}}, "values": {"formation_energy_eV_per_atom": -2.201, "energy_above_hull_meV_per_atom": 27, "band_gap_eV": 1.37, "gap_is_direct": false, "least_direct_gap_eV": 1.43, "density_g_per_cm3": 3.39, "volume_Å3_per_atom": 30.24, "magnetic_order": "antiferromagnetic", "kind_of_order_is_decided_in_this_method": true, "net_moment_μB_per_formula_unit": 0.0, "dimensions_of_bonding": 3, "is_polar": false, "nearest_neighbours_Å": {"Cr–Cl": 2.41, "Sr–Cl": 2.8, "Cs–Cl": 3.7}, "neighbours": {"Cs": "12 Cl (4 at 3.70 and 8 at 3.81 Å) [CsCl₁₂ cuboctahedron]", "Sr": "6 Cl (2 at 2.80 and 4 at 2.82 Å) [SrCl₆ octahedron]", "Cr": "6 Cl (4 at 2.41 and 2 at 2.73 Å) [CrCl₆ octahedron, uneven bonds]", "Cl1": "1 Cr at 2.73 Å, 1 Sr at 2.80 Å and 4 Cs at 3.70 Å", "Cl2": "1 Cr at 2.41 Å, 1 Sr at 2.82 Å and 4 Cs at 3.81 Å"}, "lowest_mixture_of_other_formulas": [{"formula": "CsSr2Cl5", "space_group": "P2_1/c", "share_of_atoms": 0.4, "formation_energy_eV_per_atom": -2.736, "structure_is_by_analogy": true}, {"formula": "Cs2CrCl4", "space_group": "Cmce", "share_of_atoms": 0.35, "formation_energy_eV_per_atom": -1.952, "structure_is_by_analogy": true}, {"formula": "CsCrCl3", "space_group": "C2/c", "share_of_atoms": 0.25, "formation_energy_eV_per_atom": -1.8, "structure_is_from": "the Materials Project"}], "energy_above_that_mixture_meV_per_atom": 27}, "notes_on_the_results": {"notes": ["The crystal's relaxation began in space group Fm-3m with 10 atoms in the primitive cell, and didn't keep that symmetry.", "Through its 6 Cl, Sr shares corners with 6 Cr. Through its 6 Cl, Cr shares corners with 6 Sr. That count leaves out Cs.", "The spins lie 7.4 Å or more apart and hardly couple, so they would be paramagnetic at all but the lowest temperatures.", "Occupations of the d shells' natural orbitals, out of 1 for each spin, with U = 1 eV on Cr: Cr, majority 0.99 × 3, 0.98, 0.25 and minority 0.16, 0.09, 0.05, 0.04 × 2.", "The electrons with a U may settle in several states, and this is the lowest that a search found in this cell. The orbitals with a U have less symmetry than the starting structure, and the atoms were free to follow."]}, "run_times": {"relaxation_and_ground_state": ["The learned potential PET-OMat, first guess at the structure, which DFT may not use (10 atoms): 11 s on 4 vCPUs (AMD EPYC).", "r²SCAN+U+rVV10 single point (10 atoms, 3×3×3 k-mesh, spin-polarised): 27 s on 4 vCPUs (Intel Xeon).", "r²SCAN+U+rVV10 search for the lowest filling of the orbitals, 3 runs (spin-polarised, light settings): from 25 s (20 atoms, 4 k-points) to 1.7 min (10 atoms, 2×2×2 k-mesh) on 4 vCPUs (Intel Xeon), summing to 2.6 min.", "r²SCAN+U+rVV10 single point, 16 runs (spin-polarised): from 8 s (10 atoms, 3×3×3 k-mesh) to 25 s (20 atoms, 16 k-points, light settings) on 4 vCPUs (Intel Xeon), summing to 3.9 min.", "r²SCAN+U+rVV10 single point, 2 runs (20 atoms, spin-polarised): 5 s (16 k-points, light settings) and 51 s (64 k-points) on 16 vCPUs.", "r²SCAN+U+rVV10 relaxation (10 atoms, 4×4×4 k-mesh, spin-polarised, 5 steps): 6 s on 16 vCPUs (AMD EPYC).", "r²SCAN+U+rVV10 relaxation (10 atoms, 3×3×3 k-mesh, spin-polarised, 7 steps): 29 s on 4 vCPUs (Intel Xeon).", "r²SCAN+U+rVV10 single point with band energies, 3 runs (20 atoms, 64 k-points, spin-polarised): from 13 s (bands at 19 k-points) to 22 s (bands at 7 k-points) on 16 vCPUs, summing to 51 s.", "Together these used 61 vCPU-minutes."]}}